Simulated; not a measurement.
{"material": "Tl(0001) on W₂B(101) (CuAl₂ structure)", "family": "metal films on borides", "design": {"metal": "Tl(0001)", "substrate": "W2B(101)"}, "interface": "Tl(0001) on W₂B(101) (CuAl₂ structure)", "metal_structure": "hcp", "model": "A clean film on a clean face, at 0 K. It is strained to a common cell with at least six of its atoms to a layer, and never to a smaller one or a multiple of that, even where the two lattices match, so it usually meets the face at many different sites. The work of adhesion is the work to part them, or twice the metal's surface energy if that is less. The contact angle follows from it by the Young–Dupré equation.", "method": "r²SCAN+rVV10 with PAW at 450 eV, in the DFT code. The learned potential PET-MAD searched for the face's reconstruction and the film's placing, and DFT relaxed the lowest that it found, with the ceramic's lower half held and the film's outer layers rigid. There is no dipole correction. Each material's crystal and surface energy, and an insulator's band edges, were calculated once beforehand, and aren't among this design's timed runs.", "check_against_measurements": {"summary": "The work of adhesion was compared with published wetting, mostly read at second hand (Samsonov 1973, Passerone 2006 and 2007, and others). Nearly all is of liquid drops, whose works were divided by 0.78, the median ratio of the liquids' measured tensions to the calculated surface energies. On 18 pairs, changes were 1.21 J/m² off, against 1.36 for predicting none. All 18 were calculated to wet fully, though 13 were measured at over 90°, perhaps on oxidised faces. Each value is then twice the metal's surface energy, whatever the substrate. With one disputed pair, Cu on TiB₂, the method is no better than predicting no change. The height is unchecked. Those pairs are all on TiB₂, ZrB₂ and HfB₂, so the other borides are unchecked, as are films of Sb, Bi and compounds.", "properties": {"work of adhesion": {"bar": "missed, with an error in a change of 1.21 J/m² where at most 0.45 was allowed, and 55% of signs right where 80% were needed", "least_change_taken_as_resolved": "1.3 J/m²"}}}, "caution": "Some of these results are doubtful; see the notes after them.", "work_of_adhesion_J_per_m2": 0.94, "work_to_part_J_per_m2": 2.05, "work_to_part_before_sides_relax_J_per_m2": 2.4, "work_to_part_by_PET_MAD_J_per_m2": 1.57, "given_back_as_sides_relax_J_per_m2": {"film": 0.22, "ceramic": 0.12}, "contact_angle_degrees": 0, "metal_surface_energy_J_per_m2": 0.47, "ceramic_surface_energy_mean_of_both_faces_J_per_m2": 3.9, "first_layer_above_highest_ceramic_atom_angstrom": 2.17, "first_layer_to_nearest_ceramic_atom": {"Tl–W": {"least_angstrom": 2.85, "mean_angstrom": 2.93, "film_atoms": 8, "film_atoms_near_the_least": 8, "near_means_within_angstrom": 0.35}, "Tl–B": {"least_angstrom": 2.56, "mean_angstrom": 3.08, "film_atoms": 8, "film_atoms_near_the_least": 2, "near_means_within_angstrom": 0.35}}, "in_the_top_angstrom_of_a_cell_of_the_bare_face": "2 W and 1 B", "area_angstrom2": 81.1, "film_principal_strains": [0.0284, -0.065], "angle_as_laid_between_film_shortest_in_plane_bond_and_face_shortest_repeat_degrees": 9.5, "k_mesh": [3, 3, 1], "crystals": ["W₂B is indexed in I4/mcm, with a = 5.551 Å, c = 4.748 Å, as DFT relaxed it. It started from the Crystallography Open Database's entry 1511333, which PET-MAD relaxed first."], "structure_relaxed_by_PET_MAD": {"cell_angstrom": [[2.13, 8.839, 0.0], [-9.174, 0.0, 0.0], [0.0, 0.0, 31.294]], "elements": ["W", "W", "W", "W", "B", "B", "B", "B", "W", "W", "W", "W", "W", "W", "W", "W", "B", "B", "B", "B", "W", "W", "W", "W", "W", "W", "W", "W", "B", "B", "B", "B", "W", "W", "W", "W", "W", "W", "W", "W", "B", "B", "B", "B", "W", "W", "W", "W", "W", "W", "W", "W", "B", "B", "B", "B", "W", "W", "W", "W", "W", "W", "W", "W", "B", "B", "B", "B", "W", "W", "W", "W", "Tl", "Tl", "Tl", "Tl", "Tl", "Tl", "Tl", "Tl", "Tl", "Tl", "Tl", "Tl", "Tl", "Tl", "Tl", "Tl", "Tl", "Tl", "Tl", "Tl", "Tl", "Tl", "Tl", "Tl", "Tl", "Tl", "Tl", "Tl", "Tl", "Tl", "Tl", "Tl"], "positions_angstrom": [[-2.08, 3.834, 5.5], [-3.309, 8.253, 5.5], [-6.668, 3.834, 5.5], [1.278, 8.253, 5.5], [-4.297, 3.282, 5.567], [-5.526, 7.701, 5.567], [0.29, 3.282, 5.567], [-0.939, 7.701, 5.567], [-3.218, 1.168, 5.92], [-4.447, 5.588, 5.92], [-7.805, 1.168, 5.92], [0.141, 5.588, 5.92], [-0.912, 1.873, 7.037], [-2.14, 6.293, 7.037], [-5.499, 1.873, 7.037], [-6.728, 6.293, 7.037], [-5.552, 4.243, 7.468], [-6.781, 8.662, 7.468], [-0.965, 4.243, 7.468], [-2.193, 8.662, 7.468], [-3.247, 3.646, 7.722], [-4.476, 8.066, 7.722], [-7.834, 3.646, 7.722], [0.112, 8.066, 7.722], [-3.234, 1.282, 8.917], [-4.463, 5.702, 8.917], [-7.821, 1.282, 8.917], [0.125, 5.702, 8.917], [-0.942, 0.716, 9.205], [-2.171, 5.136, 9.205], [-5.53, 0.716, 9.205], [-6.758, 5.136, 9.205], [-1.018, 3.076, 9.494], [-2.247, 7.495, 9.494], [-5.606, 3.076, 9.494], [-6.834, 7.495, 9.494], [-3.32, 3.682, 10.748], [-4.547, 8.105, 10.746], [-7.909, 3.684, 10.747], [0.038, 8.097, 10.751], [-2.128, 1.597, 10.98], [-3.356, 6.024, 10.983], [-6.715, 1.604, 10.983], [1.235, 6.02, 10.976], [-4.433, 1.073, 11.331], [-5.661, 5.491, 11.324], [0.153, 1.073, 11.324], [-1.071, 5.496, 11.328], [-1.137, 3.12, 12.501], [-2.358, 7.541, 12.518], [-5.722, 3.124, 12.52], [-6.947, 7.542, 12.506], [-3.482, 2.597, 12.914], [-4.694, 7.019, 12.894], [-8.071, 2.599, 12.899], [-0.121, 7.023, 12.928], [-2.21, 0.534, 13.152], [-3.433, 4.96, 13.147], [-6.807, 0.546, 13.155], [1.142, 4.964, 13.153], [-4.524, 1.091, 14.393], [-5.744, 5.534, 14.369], [0.056, 1.111, 14.391], [-1.164, 5.52, 14.407], [-4.488, 3.403, 14.453], [-5.714, 7.823, 14.435], [0.082, 3.425, 14.438], [-1.136, 7.826, 14.472], [-2.209, 2.918, 14.826], [-3.446, 7.373, 14.841], [-6.816, 2.939, 14.828], [1.172, 7.315, 14.838], [-0.137, 9.55, 16.709], [1.843, 15.255, 17.285], [2.28, 11.958, 17.149], [-3.06, 11.107, 17.252], [-3.054, 7.94, 17.694], [-1.105, 13.717, 16.704], [-5.997, 8.764, 17.054], [-4.318, 14.234, 17.199], [0.718, 11.778, 20.05], [1.01, 8.49, 19.795], [3.583, 13.97, 20.163], [-2.366, 12.974, 19.838], [-2.067, 9.634, 20.227], [0.407, 15.058, 20.206], [-5.249, 10.67, 20.143], [-5.036, 7.348, 20.232], [-0.906, 10.878, 23.036], [1.572, 16.402, 23.036], [1.92, 13.088, 23.036], [-4.08, 11.983, 23.036], [-3.732, 8.668, 23.036], [-1.254, 14.193, 23.036], [-6.906, 9.773, 23.036], [-4.428, 15.298, 23.036], [-0.08, 12.72, 25.794], [0.268, 9.405, 25.794], [2.746, 14.929, 25.794], [-3.254, 13.824, 25.794], [-2.906, 10.51, 25.794], [-0.428, 16.034, 25.794], [-6.08, 11.615, 25.794], [-5.732, 8.3, 25.794]]}, "structure_relaxed_by_DFT": {"cell_angstrom": [[2.13, 8.839, 0.0], [-9.174, 0.0, 0.0], [0.0, 0.0, 31.294]], "elements": ["W", "W", "W", "W", "B", "B", "B", "B", "W", "W", "W", "W", "W", "W", "W", "W", "B", "B", "B", "B", "W", "W", "W", "W", "W", "W", "W", "W", "B", "B", "B", "B", "W", "W", "W", "W", "W", "W", "W", "W", "B", "B", "B", "B", "W", "W", "W", "W", "W", "W", "W", "W", "B", "B", "B", "B", "W", "W", "W", "W", "W", "W", "W", "W", "B", "B", "B", "B", "W", "W", "W", "W", "Tl", "Tl", "Tl", "Tl", "Tl", "Tl", "Tl", "Tl", "Tl", "Tl", "Tl", "Tl", "Tl", "Tl", "Tl", "Tl", "Tl", "Tl", "Tl", "Tl", "Tl", "Tl", "Tl", "Tl", "Tl", "Tl", "Tl", "Tl", "Tl", "Tl", "Tl", "Tl"], "positions_angstrom": [[-2.08, 3.834, 5.5], [-3.309, 8.253, 5.5], [-6.668, 3.834, 5.5], [1.278, 8.253, 5.5], [-4.297, 3.282, 5.567], [-5.526, 7.701, 5.567], [0.29, 3.282, 5.567], [-0.939, 7.701, 5.567], [-3.218, 1.168, 5.92], [-4.447, 5.588, 5.92], [-7.805, 1.168, 5.92], [0.141, 5.588, 5.92], [-0.912, 1.873, 7.037], [-2.14, 6.293, 7.037], [-5.499, 1.873, 7.037], [-6.728, 6.293, 7.037], [-5.552, 4.243, 7.468], [-6.781, 8.662, 7.468], [-0.965, 4.243, 7.468], [-2.193, 8.662, 7.468], [-3.247, 3.646, 7.722], [-4.476, 8.066, 7.722], [-7.834, 3.646, 7.722], [0.112, 8.066, 7.722], [-3.234, 1.282, 8.917], [-4.463, 5.702, 8.917], [-7.821, 1.282, 8.917], [0.125, 5.702, 8.917], [-0.942, 0.716, 9.205], [-2.171, 5.136, 9.205], [-5.53, 0.716, 9.205], [-6.758, 5.136, 9.205], [-1.018, 3.076, 9.494], [-2.247, 7.495, 9.494], [-5.606, 3.076, 9.494], [-6.834, 7.495, 9.494], [-3.318, 3.689, 10.747], [-4.548, 8.113, 10.744], [-7.904, 3.691, 10.747], [0.04, 8.108, 10.752], [-2.127, 1.598, 10.967], [-3.354, 6.022, 10.962], [-6.717, 1.605, 10.967], [1.23, 6.023, 10.972], [-4.44, 1.1, 11.319], [-5.666, 5.517, 11.309], [0.151, 1.098, 11.318], [-1.076, 5.518, 11.32], [-1.139, 3.128, 12.49], [-2.357, 7.549, 12.494], [-5.719, 3.132, 12.494], [-6.943, 7.554, 12.49], [-3.475, 2.633, 12.92], [-4.697, 7.045, 12.888], [-8.068, 2.627, 12.908], [-0.114, 7.05, 12.924], [-2.219, 0.55, 13.134], [-3.437, 4.987, 13.12], [-6.795, 0.561, 13.128], [1.143, 4.976, 13.131], [-4.525, 1.102, 14.364], [-5.746, 5.517, 14.316], [0.061, 1.088, 14.339], [-1.151, 5.524, 14.358], [-4.485, 3.407, 14.429], [-5.711, 7.805, 14.413], [0.089, 3.408, 14.408], [-1.151, 7.823, 14.45], [-2.224, 2.977, 14.832], [-3.471, 7.419, 14.819], [-6.806, 2.955, 14.824], [1.147, 7.356, 14.831], [-0.029, 9.561, 16.603], [1.798, 15.301, 17.206], [2.287, 12.015, 16.961], [-2.935, 11.245, 17.149], [-3.022, 8.104, 17.585], [-1.161, 13.861, 16.562], [-5.918, 8.85, 16.918], [-4.42, 14.26, 17.046], [0.607, 11.726, 19.65], [0.928, 8.501, 19.842], [3.584, 13.984, 19.943], [-2.332, 13.096, 19.702], [-2.194, 9.739, 20.079], [0.392, 15.048, 20.013], [-5.369, 10.748, 19.95], [-5.094, 7.422, 20.019], [-0.862, 10.892, 22.745], [1.616, 16.416, 22.745], [1.964, 13.101, 22.745], [-4.036, 11.996, 22.745], [-3.688, 8.682, 22.745], [-1.21, 14.206, 22.745], [-6.862, 9.787, 22.745], [-4.384, 15.311, 22.745], [-0.036, 12.733, 25.503], [0.313, 9.418, 25.503], [2.79, 14.943, 25.503], [-3.21, 13.838, 25.503], [-2.862, 10.523, 25.503], [-0.384, 16.048, 25.503], [-6.036, 11.628, 25.503], [-5.688, 8.314, 25.503]]}, "work_of_adhesion_is_capped": "The calculated work to part is larger than the metal's own work of cohesion, so the work of adhesion is the latter. The work to part is the interface's, and a margin of under about 0.1 J/m² doesn't settle which would break first.", "notes_on_the_results": {"warnings": ["The first layer's atoms have moved sideways against one another by 0.5 Å in rms, so that layer has turned or rearranged under the rest of the film, and the results are for that structure. In PET-MAD this placing takes 1.57 J/m² to part, against a median of 1.56 for all 16."]}, "run_times": ["search of a film's placings with PET-MAD (104 atoms): 73 s on 16 vCPUs (AMD EPYC).", "r²SCAN+rVV10 relaxation of a slab, 5 runs (32 to 104 atoms): 55 to 532 s each on 16 vCPUs (AMD EPYC, Intel Xeon)."]}